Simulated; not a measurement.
{"formula": "Ba2CeFe2O6", "space_group": "R-3m", "property": "magnetic ordering temperature, exchange couplings and magnons", "method": {"name": "r²SCAN+U (U = 1 eV on Ce and 2.5 eV on Fe) fit to collinear orders' energies, with a classical Monte Carlo", "program": "The DFT code and UppASD 6.0.2", "known_error": "On oxides and fluorides with a U it was mostly too low, and came within a quarter of the measured ordering temperature for 7 of 9 in our first test but only 1 of 11 in a second, where it gave 0.1 to 2 times the measured one, and it was far too high for a ferromagnetic iodide."}, "notes": ["These values belong to the calculated collinear order, which may well not be the real one, and another order would have others.", "The couplings are from the energies of collinear orders, with the relaxed crystal held. 12 runs were made, in cells of up to 22 atoms. The k-meshes have 24 to 64 points.", "The Curie–Weiss temperature is much rougher than an ordering temperature, and can have the wrong sign where couplings compete.", "With the same couplings, quantum spins S would have mean-field and Curie–Weiss temperatures (S + 1)/S times as large as these classical ones.", "With a U the couplings and magnons may still be too strong. Classical spins order too low, which can hide that in the temperature.", "The remaining notes are on the crystal's structure and ground state.", "In our tests on oxides, the gap in r²SCAN with a U missed measured ones by 0.5 eV on average, and was about as often too wide as too narrow.", "r²SCAN+U can choose the wrong magnetic order, or give one to a crystal that really has none."], "caution": "Some of these results are doubtful; see the notes after them.", "values": {"neel_temperature_K": null}, "structure": {"cell": {"a": 6.123, "c": 17.393}, "sites": [["Ba", "6c", 0, 0, 0.211], ["Ce", "3a", 0, 0, 0], ["Fe", "6c", 0, 0, 0.4182], ["O", "18h", 0.1575, 0.8425, 0.0868]], "relaxed_in": "r²SCAN+U (U = 1 eV on Ce and 2.5 eV on Fe)", "starting_structure": "a calculated one from the Alexandria database"}, "ground_state": {"method": "r²SCAN+U", "program": "dft", "energy_above_hull_meV_per_atom": 80, "magnetic_order": "antiferromagnetic"}, "notes_on_the_results": {"notes": ["The fit is too poor for any of the figures below to be given as a value. Such a misfit comes from couplings of more than two spins, from orbitals that are filled differently in different orders, or from longer couplings than could be fitted.", "They are fitted to E = −Σ J e·e over pairs of unit vectors, so a positive J favours parallel spins. There are 5 couplings, out to 6.8 Å, which take in those of longer bonds. Of the couplings, 3 are too small to tell from none, and taken as none. The fit misses the energies by 1.5 meV per spin, where those energies span 9.6 meV per spin. The spins are Fe 4.0 μB, by the orders' net moments.", "The chief couplings in meV, each with the first atom's number of such neighbours and how their spins lie: Fe–Fe −4.35 (1 at 2.85 Å, opposed), −1.23 (3 at 4.61 Å, 67% opposed).", "All of one atom's couplings add up to: Fe +5.58 meV. In such a sum each counts as positive where it favours this order. In the model, parallel spins lie 6.8 meV per spin above this order, with the structure held.", "Cooled in UppASD, the model ends in another collinear order, 1.2 meV per spin below this order. That gain is 30.6% of the cooled state's energy. In that state the Fe–Fe pairs at 4.61 Å that are parallel in this order have a mean cosine of −1.00. The gain is under twice what the fit misses its own energies by, so it doesn't show which state is really lower.", "In a classical Monte Carlo (UppASD) the cooled state orders at 16 K, against 31 K in mean field. That state isn't the collinear order that was calculated. The Curie–Weiss temperature is −31 K for these classical spins.", "The remaining notes are on the crystal's structure and ground state.", "The lowest calculated mixture of competing phases rests on the fitted energy of Fe, with which that metal's compounds are usually off by 0.1 eV for each of its atoms, and seldom by over 0.3. Alloys and other metal-rich compounds of Fe are left out in r²SCAN+U, and one of them might lower the mixture."]}, "run_times": {"this_property": ["r²SCAN+U single point, 12 runs (spin-polarised): from 41 s (22 atoms, 24 k-points) to 2.4 min (22 atoms, 32 k-points) on 4 vCPUs, summing to 16 min.", "UppASD, classical Heisenberg Monte Carlo temperature scan with the model's ground state (4 spins and 8 couplings per cell, supercells of some thousands of spins): 28 s on 16 vCPUs (AMD EPYC).", "Together these used 70 vCPU-minutes."]}}